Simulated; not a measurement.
{"formula": "CrMnB", "space_group": "Fddd", "property": "relaxed structure and formation energy", "method": {"name": "r²SCAN", "program": "dft", "known_error": "On magnetic metals in our tests, it missed measured formation enthalpies by 0.08 eV per atom and volumes by 2% on average. Its competing phases and elements may have used any of our builds. Put on one zero, their energies agreed within 0.13 meV per atom in nine of ten, but about one magnetic run in fifty ended in another state."}, "notes": ["A learned potential took the relaxation's first steps, and DFT finished it. No distortion of lower symmetry was looked for, except any that an order of spins or orbitals brings, so the crystal may be unstable against one.", "The hull is built from a list of measured and predicted phases of these elements, in the same method. Most of those were relaxed by a learned potential and then loosely by DFT, which in a few left the potential's cell as it was.", "In our tests the cohesive energies of 22 transition metals missed by 0.4 eV per atom on average, and a compound carries its elements' errors in proportion.", "The states at the Fermi level are averaged over about 0.1 eV.", "Our list of phases has no other structure of this formula, so none was compared.", "r²SCAN puts the magnetic metals Cr, Fe and Co too low in energy beside many of their compounds, so one that has been made can seem unstable, most of all where that element is among its competing phases. In our tests, the formation energies of CoSb, Co₂P, Zr₂Co, HfCo₂, FeGe, FeSi and Cr₃Si lay about 0.1 to 0.2 eV per atom above measured ones, but those of Pt's alloys with Cr or Fe (CrPt₃, FePt, FePt₃ and Fe₃Pt) lay about as far below.", "r²SCAN can give a metal moments that are too large, or that the real one lacks, and can choose the wrong order."], "structure": {"origin_choice": 2, "cell": {"a": 4.222, "b": 7.341, "c": 14.458}, "sites": [["Cr", "16g", 0.125, 0.125, 0.0434], ["Mn", "16f", 0.125, 0.457, 0.125], ["B", "16g", 0.125, 0.125, 0.5006]], "relaxed_in": "r²SCAN", "before_relaxation": {"source": "a calculated one from the Open Quantum Materials Database", "space_group": "Fddd", "origin_choice": 2, "cell": {"a": 4.179, "b": 7.26, "c": 14.271}, "sites": [["Cr", "16g", 0.125, 0.125, 0.045], ["Mn", "16f", 0.125, 0.4581, 0.125], ["B", "16g", 0.125, 0.125, 0.4998]]}}, "values": {"formation_energy_eV_per_atom": -0.253, "energy_above_hull_meV_per_atom": 59, "cohesive_energy_eV_per_atom": 4.56, "band_gap_eV": 0.0, "states_at_fermi_level_per_eV_per_atom": 0.77, "unenhanced_sommerfeld_coefficient_mJ_per_K2_per_mol_of_atoms": 1.8, "density_g_per_cm3": 6.98, "volume_Å3_per_atom": 9.33, "magnetic_order": "antiferromagnetic", "kind_of_order_is_decided_in_this_method": true, "net_moment_μB_per_formula_unit": 0.0, "dimensions_of_bonding": 3, "is_polar": false, "nearest_neighbours_Å": {"B–B": 2.12, "Mn–B": 2.18, "Cr–B": 2.2}, "neighbours": {"Cr": "4 B (2 at 2.20 and 2 at 2.21 Å), 3 Cr (1 at 2.36 and 2 at 2.46 Å) and 8 Mn (6 at 2.71 and 2 at 2.72 Å)", "Mn": "4 B at 2.18 Å, 3 Mn (2 at 2.43 and 1 at 2.47 Å) and 8 Cr (6 at 2.71 and 2 at 2.72 Å)", "B": "2 B at 2.12 Å, 4 Mn at 2.18 Å and 4 Cr (2 at 2.20 and 2 at 2.21 Å)"}, "lowest_mixture_of_other_formulas": [{"formula": "MnB", "space_group": "Pnma", "share_of_atoms": 0.667, "formation_energy_eV_per_atom": -0.468, "structure_is_from": "the Materials Project"}, {"formula": "Cr", "share_of_atoms": 0.333}], "energy_above_that_mixture_meV_per_atom": 59}, "notes_on_the_results": {"notes": ["The formation energy is relative to antiferromagnetic bcc Cr, antiferromagnetic δ-Mn (lower in r²SCAN than its usual form) and α-rhombohedral B.", "The relaxed crystal is itself among the listed phases, one from OQMD."]}, "run_times": {"relaxation_and_ground_state": ["The learned potential PET-OMat, first guess at the structure, which DFT may not use (12 atoms): 10 s on 4 vCPUs (AMD EPYC).", "r²SCAN single point, 8 runs (12 atoms): from 14 s (480 k-points, light settings) to 46 s (384 k-points, spin-polarised, light settings) on 4 vCPUs (AMD EPYC), summing to 3.6 min.", "r²SCAN single point, 56 runs (spin-polarised): from 9 s to 70 s (both of those: 12 atoms, 480 k-points, light settings) on 16 vCPUs (AMD EPYC), summing to 24 min.", "r²SCAN relaxation, 7 runs (spin-polarised): from 21 s (12 atoms, 375 k-points, 6 steps) to 43 s (24 atoms, 180 k-points, 7 steps) on 16 vCPUs (AMD EPYC), summing to 3.6 min.", "r²SCAN single point with band energies (12 atoms, 768 k-points, bands at 374 k-points, spin-polarised): 49 s on 16 vCPUs (AMD EPYC).", "Together these used 7.8 vCPU-hours."]}}